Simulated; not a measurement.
{"formula": "Cs4Y3ScSe8", "space_group": "R-3m", "property": "orbital make-up of the electronic states", "method": {"name": "r²SCAN+rVV10, with Löwdin's projections of the states", "program": "our DFT code", "known_error": "In our tests on 61 crystals, our DFT code and VASP agreed within 0.05 eV on a centre and 1 point on a share nine times in ten, but another choice of orbitals often changes a share by 10 to 60% of itself, and typically moves a centre by 0.1 eV, or by 0.3 for an early metal's d and 0.7 for a metal's p."}, "notes": ["Our DFT code projects the states on free atoms' orbitals, made orthogonal by Löwdin's method, and our own script averages over energy, so counts and shares are approximate.", "A shell's centre is the mean energy of the middle 80% of its filled states, over all its element's atoms, and its marks are the means around their 10% and 90% points. Its count includes its share of the bonds, so a formally empty shell has one too.", "Energies are from the valence-band top, and states are counted down to −17 eV. A shell may have gaps between its marks, so its centre is a mean and needn't be a level. Weight in a distant band can pull a mark far out, and the centre too.", "The shares of the highest filled and the lowest empty state are means over any states that are degenerate with them. Those within 0.3 eV can differ, since a flatter band nearby can outweigh that state.", "The rest of the states lies in shells that aren't named, such as most elements' outer s, or in no orbital, as between the atoms. Most metals' empty p shells aren't projected on, so their neighbours' counts and shares take in part of that weight.", "The empty d shell of Cs isn't projected on, so the other atoms' shares take in part of that weight.", "The d shells of Y and Sc are wide enough to take in part of the neighbours' states, so their weight in the filled states can be too high.", "These states are calculated without spin–orbit coupling, which would split Cs 5p and Se 4p.", "The remaining notes are on the crystal's structure and ground state.", "The gap in r²SCAN+rVV10 is typically 20 to 30% too narrow, by our tests."], "structure": {"cell": {"a": 8.33, "c": 24.895}, "sites": [["Cs", "3a", 0, 0, 0], ["Cs", "9e", 0.5, 0, 0], ["Y", "9d", 0.5, 0, 0.5], ["Sc", "3b", 0, 0, 0.5], ["Se", "6c", 0, 0, 0.2295], ["Se", "18h", 0.1613, 0.8387, 0.5612]], "relaxed_in": "r²SCAN+rVV10", "starting_structure": "a calculated one from the Alexandria database"}, "values": {"filled_shells": {"Cs 5p": {"electrons_per_atom": 6.0, "centre_eV": -8.42, "lower_mark_eV": -9.0, "upper_mark_eV": -8.1}, "Y 4d": {"electrons_per_atom": 1.7, "centre_eV": null, "lower_mark_eV": null, "upper_mark_eV": -1.1}, "Sc 3d": {"electrons_per_atom": 1.5, "centre_eV": null, "lower_mark_eV": null, "upper_mark_eV": -1.1}, "Se 4p": {"electrons_per_atom": 4.9, "centre_eV": -1.57, "lower_mark_eV": -2.7, "upper_mark_eV": -0.6}}, "shares_within_0.3_eV_of_the_valence_band_top_percent": {"Se 4p": 95, "Y 4d": 2, "Sc 3d": 1, "the rest": 3}, "shares_within_0.3_eV_of_the_conduction_band_bottom_percent": {"Y 4d": 38, "Sc 3d": 32, "Se 4p": 5, "the rest": 25}, "shares_of_the_highest_filled_state_percent": {"Se 4p": 99, "the rest": 1}, "shares_of_the_lowest_empty_state_percent": {"Y 4d": 38, "Sc 3d": 31, "Se 4p": 4, "the rest": 27}}, "ground_state": {"method": "r²SCAN+rVV10", "program": "our DFT code", "energy_above_hull_meV_per_atom": 8, "magnetic_order": "none"}, "notes_on_the_results": {"notes": ["Part of Y 4d lies far down, among the s bands, which pull its lower mark down to −10.9 eV, and can pull its centre too, which comes out at −2.66 eV, so neither is given as a value.", "Part of Sc 3d lies far down, among the s bands, which pull its lower mark down to −7.0 eV, and can pull its centre too, which comes out at −1.78 eV, so neither is given as a value.", "The highest energy at which Cs 5p holds most of the states is −8.00 eV, and the next band begins 4.65 eV above that."]}, "run_times": {"this_property": ["Our DFT code, r²SCAN+rVV10 single point with density of states (16 atoms, 4×4×4 k-mesh, 8×8×8 k-mesh for the density of states): 60 s on 16 vCPUs (Intel Xeon)."]}}